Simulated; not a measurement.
{"formula": "PrCrTeO6", "space_group": "P-31c", "property": "infrared spectrum", "method": {"name": "r²SCAN+U (U = 1 eV on Cr), from the harmonic vibrations at Γ and the Born charges, with those charges from Berry phases, and with the electronic permittivity in HSE06", "program": "our DFT code", "known_error": "In our tests of r²SCAN on 200 measured infrared and Raman lines of 41 crystals, half of the frequencies were within 1.6% and nine in ten within 7%, soft ones worst, but no intensity was compared with a measurement; none of those tests used our PAW files with 4f in the core or was on a magnet."}, "notes": ["By symmetry, the optical modes are 3A1g + 8Eg, seen in Raman spectra alone; 5A2u + 9Eu, seen in infrared spectra alone; and 4A1u + 5A2g, seen in neither.", "Only a few kinds of bond are examined in naming a mode's motion, so it may also stretch others.", "The magnetic order has less symmetry than the atoms, and the modes are averaged over its domains, so any splitting that it causes is left out.", "The lines are at their harmonic, transverse frequencies. Stability away from Γ wasn't calculated. Intensities are areas, averaged over directions and for a mole of the formula as it's written. A relative one has the largest as 100, and is null where symmetry forbids the line. Brackets give the direction of the field that is absorbed. Only the main shares of the kinetic energy are given.", "The values leave out spin–orbit coupling.", "The remaining notes are on the crystal's structure and ground state.", "Pr is calculated as trivalent, with its 4f electrons held in the core, so their moment and levels are left out. Its PAW file is pslibrary's, regenerated with an added f projector that was set by agreement with VASP.", "Pr's filled 4f level can really lie above the anions' bands, and narrow the gap greatly.", "In our tests on oxides, the gap in r²SCAN with a U missed measured ones by 0.5 eV on average, and was about as often too wide as too narrow.", "The ground state's values with spin–orbit coupling are our DFT code's without it, plus the changes that VASP finds in r²SCAN+U, since our DFT code can't add it with our PAW files that hold 4f electrons in the core.", "r²SCAN+U can choose the wrong magnetic order, or give one to a crystal that really has none."], "caution": "Some of these results are doubtful; see the notes after them.", "structure": {"cell": {"a": 5.167, "c": 10.298}, "sites": [["Pr", "2b", 0, 0, 0], ["Cr", "2c", "1/3", "2/3", 0.25], ["Te", "2d", "2/3", "1/3", 0.25], ["O", "12i", 0.0089, 0.3747, 0.6452]], "relaxed_in": "r²SCAN+U (U = 1 eV on Cr)", "starting_structure": "a calculated one from the Materials Project"}, "values": {"infrared_active_lines": 14, "strongest_line_cm-1": 464, "its_intensity_km_per_mol": 2445, "total_intensity_km_per_mol": 6778, "highest_polar_longitudinal_frequency_cm-1": 741, "lines": [{"frequency_cm-1": 96, "symmetry": "Eg", "relative_intensity": null, "raman_active": true, "kinetic_energy": "Te 47%, O 34%, Cr 19%"}, {"frequency_cm-1": 99, "symmetry": "Eu (⊥ c)", "relative_intensity": 0, "raman_active": false, "kinetic_energy": "Pr 99%"}, {"frequency_cm-1": 128, "symmetry": "Eu (⊥ c)", "relative_intensity": 15, "raman_active": false, "kinetic_energy": "Pr 65%, O 15%"}, {"frequency_cm-1": 133, "symmetry": "A2g", "relative_intensity": null, "raman_active": false, "kinetic_energy": "Te 51%, O 37%"}, {"frequency_cm-1": 135, "symmetry": "A2u (∥ c)", "relative_intensity": 9, "raman_active": false, "kinetic_energy": "Pr 52%, O 39%"}, {"frequency_cm-1": 187, "symmetry": "A1u", "relative_intensity": null, "raman_active": false, "kinetic_energy": "Pr 97%"}, {"frequency_cm-1": 209, "symmetry": "Eu (⊥ c)", "relative_intensity": 1, "raman_active": false, "kinetic_energy": "O 98%"}, {"frequency_cm-1": 220, "symmetry": "A2g", "relative_intensity": null, "raman_active": false, "kinetic_energy": "Cr 63%, Te 27%"}, {"frequency_cm-1": 220, "symmetry": "A2u (∥ c)", "relative_intensity": 1, "raman_active": false, "kinetic_energy": "Cr 54%, Te 36%"}, {"frequency_cm-1": 240, "symmetry": "Eg", "relative_intensity": null, "raman_active": true, "kinetic_energy": "O 97%"}, {"frequency_cm-1": 282, "symmetry": "A2u (∥ c)", "relative_intensity": 5, "raman_active": false, "kinetic_energy": "O 72%"}, {"frequency_cm-1": 307, "symmetry": "A2g", "relative_intensity": null, "raman_active": false, "kinetic_energy": "O 85%"}, {"frequency_cm-1": 322, "symmetry": "A1u", "relative_intensity": null, "raman_active": false, "kinetic_energy": "O 99%"}, {"frequency_cm-1": 324, "symmetry": "Eu (⊥ c)", "relative_intensity": 21, "raman_active": false, "kinetic_energy": "O 83%"}, {"frequency_cm-1": 337, "symmetry": "Eg", "relative_intensity": null, "raman_active": true, "kinetic_energy": "O 82%, Te 17%"}, {"frequency_cm-1": 349, "symmetry": "A1g", "relative_intensity": null, "raman_active": true, "kinetic_energy": "O 100%"}, {"frequency_cm-1": 373, "symmetry": "Eu (⊥ c)", "relative_intensity": 0, "raman_active": false, "kinetic_energy": "Cr 60%, Te 29%"}, {"frequency_cm-1": 378, "symmetry": "Eg", "relative_intensity": null, "raman_active": true, "kinetic_energy": "Cr 64%, Te 23%"}, {"frequency_cm-1": 464, "symmetry": "Eu (⊥ c)", "relative_intensity": 100, "raman_active": false, "kinetic_energy": "O 81%, Cr 16%", "motion": "stretches Cr–O"}, {"frequency_cm-1": 477, "symmetry": "Eg", "relative_intensity": null, "raman_active": true, "kinetic_energy": "O 87%", "motion": "stretches Cr–O"}, {"frequency_cm-1": 497, "symmetry": "Eu (⊥ c)", "relative_intensity": 29, "raman_active": false, "kinetic_energy": "O 95%", "motion": "stretches Cr–O"}, {"frequency_cm-1": 504, "symmetry": "Eg", "relative_intensity": null, "raman_active": true, "kinetic_energy": "O 95%", "motion": "stretches Cr–O"}, {"frequency_cm-1": 531, "symmetry": "A2u (∥ c)", "relative_intensity": 24, "raman_active": false, "kinetic_energy": "O 72%, Cr 25%", "motion": "stretches Cr–O"}, {"frequency_cm-1": 554, "symmetry": "A2g", "relative_intensity": null, "raman_active": false, "kinetic_energy": "O 88%", "motion": "stretches Cr–O"}, {"frequency_cm-1": 571, "symmetry": "Eu (⊥ c)", "relative_intensity": 15, "raman_active": false, "kinetic_energy": "O 98%", "motion": "stretches Te–O"}, {"frequency_cm-1": 591, "symmetry": "A1g", "relative_intensity": null, "raman_active": true, "kinetic_energy": "O 100%", "motion": "stretches Cr–O"}, {"frequency_cm-1": 594, "symmetry": "A1u", "relative_intensity": null, "raman_active": false, "kinetic_energy": "O 99%", "motion": "stretches Cr–O"}, {"frequency_cm-1": 600, "symmetry": "Eg", "relative_intensity": null, "raman_active": true, "kinetic_energy": "O 98%", "motion": "stretches Te–O"}, {"frequency_cm-1": 609, "symmetry": "A2u (∥ c)", "relative_intensity": 38, "raman_active": false, "kinetic_energy": "O 84%", "motion": "stretches Te–O"}, {"frequency_cm-1": 660, "symmetry": "Eu (⊥ c)", "relative_intensity": 18, "raman_active": false, "kinetic_energy": "O 95%", "motion": "stretches Te–O"}, {"frequency_cm-1": 679, "symmetry": "Eg", "relative_intensity": null, "raman_active": true, "kinetic_energy": "O 95%", "motion": "stretches Te–O"}, {"frequency_cm-1": 711, "symmetry": "A1u", "relative_intensity": null, "raman_active": false, "kinetic_energy": "O 98%", "motion": "stretches Te–O"}, {"frequency_cm-1": 713, "symmetry": "A1g", "relative_intensity": null, "raman_active": true, "kinetic_energy": "O 100%", "motion": "stretches Te–O"}, {"frequency_cm-1": 735, "symmetry": "A2g", "relative_intensity": null, "raman_active": false, "kinetic_energy": "O 79%", "motion": "stretches Te–O"}]}, "ground_state": {"method": "r²SCAN+U", "program": "our DFT code", "energy_above_hull_meV_per_atom": 0, "magnetic_order_without_4f_moments": "antiferromagnetic"}, "notes_on_the_results": {"notes": ["The field's k-mesh was a little too coarse. So HSE06's response is corrected by half of the change that PBEsol+U shows from that mesh to a converged one, since HSE06's electronic permittivity changed by about that share in our tests. Uncorrected, the mean electronic permittivity is 3.72. In our tests HSE06's electronic permittivity was 5% below the measured one in MnO, and 7 to 25% below PBEsol+U's in four oxides.", "The Born charges, as means over directions and each element's atoms, are 4.51 for Pr, 2.91 for Cr, 5.05 for Te and −2.08 for O. A line's dipole needn't follow from the mean Born charges, since their principal values run from 2.00 to 3.37 for Cr and from −2.70 to −1.12 for O."]}, "run_times": {"this_property": ["Our DFT code, r²SCAN+U finite-difference Γ-point phonons with their ground state (36 atoms, 24 k-points, spin-polarised): 40 min on 16 vCPUs (Intel Xeon).", "Our DFT code, r²SCAN+U single point with Berry-phase polarisation, 28 runs (36 atoms, 45 k-points, spin-polarised): 19 s to 1.8 min each on 16 vCPUs, summing to 29 min.", "Our DFT code, HSE06 single point (36 atoms, 6 k-points, spin-polarised): 2.3 min on 16 vCPUs (AMD EPYC).", "Our DFT code, HSE06 DFPT permittivity and Born charges with their ground state (36 atoms, 6 k-points, spin-polarised): 29 min on 32 vCPUs (Intel Xeon).", "Our DFT code, PBEsol+U single point (36 atoms, 24 k-points, spin-polarised): 43 s on 4 vCPUs (AMD EPYC).", "Our DFT code, PBEsol+U single point (36 atoms, 90 k-points, spin-polarised): 57 s on 16 vCPUs (Intel Xeon).", "Our DFT code, PBEsol+U single point with band energies, 3 runs (36 atoms, 90 k-points, spin-polarised): from 28 s (bands at 20 k-points) to 2.1 min (bands at 75 k-points) on 16 vCPUs, summing to 3.7 min.", "Our DFT code, PBEsol+U DFPT permittivity and Born charges with their ground state (36 atoms, 6 k-points, spin-polarised): 2.1 min on 16 vCPUs (AMD EPYC).", "Our DFT code, PBEsol+U DFPT permittivity and Born charges with their ground state (36 atoms, 45 k-points, 96-point k-mesh for the field's response in a reduced basis, spin-polarised): 14 min on 32 vCPUs (Intel Xeon).", "Together these used 44 vCPU-hours."]}}